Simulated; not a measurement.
{"formula": "La2PtSn", "space_group": "Amm2", "property": "orbital make-up of the electronic states", "method": {"name": "r²SCAN, with Löwdin's projections of the states", "program": "our DFT code", "known_error": "In our tests on 61 crystals, our DFT code and VASP agreed within 0.05 eV on a centre and 1 point on a share nine times in ten, but another choice of orbitals often changes a share by 10 to 60% of itself, and typically moves a centre by 0.1 eV, or by 0.3 for an early metal's d and 0.7 for a metal's p."}, "notes": ["Our DFT code projects the states on free atoms' orbitals, made orthogonal by Löwdin's method, and our own script averages over energy, so counts and shares are approximate.", "A shell's centre is the mean energy of the middle 80% of its filled states, over all its element's atoms, and its marks are the means around their 10% and 90% points. Its count includes its share of the bonds, so a formally empty shell has one too.", "Energies are from the Fermi level, and states are counted down to −12 eV, or −17 for La 5d, Sn 5s and Sn 5p. A shell may have gaps between its marks, so its centre is a mean and needn't be a level. Weight in a distant band can pull a mark far out, and the centre too.", "Densities of states are of both spins, and are converged to about 5%, except beside narrow peaks and in dips. Those at the Fermi level are averaged over about 0.1 eV, so beside a steep edge they take in its tail.", "The rest of the states lies in shells that aren't named, such as most elements' outer s, or in no orbital, as between the atoms. Most metals' empty p shells aren't projected on, so their neighbours' counts and shares take in part of that weight.", "The d shell of La is wide enough to take in part of the neighbours' states, so its weight in the filled states and at the Fermi level can be too high.", "The f shell of La is empty in the free atom, so its count is mixed in from other states, and its weight in the filled states and at the Fermi level depends much on the projection.", "These states are calculated without spin–orbit coupling, which would split Pt 5d and Sn 5p."], "structure": {"cell": {"a": 4.476, "b": 4.382, "c": 11.796}, "sites": [["La", "2a", 0, 0, 0], ["La", "2b", 0.5, 0, 0.284], ["Pt", "2a", 0, 0, 0.7406], ["Sn", "2b", 0.5, 0, 0.5744]], "relaxed_in": "r²SCAN", "starting_structure": "a calculated one from the Open Quantum Materials Database"}, "values": {"filled_shells": {"La 5d": {"electrons_per_atom": 2.0, "centre_eV": -1.97, "lower_mark_eV": -5.2, "upper_mark_eV": -0.4}, "La 4f": {"electrons_per_atom": 0.2, "centre_eV": -1.54, "lower_mark_eV": -3.6, "upper_mark_eV": -0.3}, "Pt 5d": {"electrons_per_atom": 9.0, "centre_eV": -3.06, "lower_mark_eV": -3.5, "upper_mark_eV": -2.3}, "Sn 5s": {"electrons_per_atom": 1.3, "centre_eV": -7.17, "lower_mark_eV": -7.7, "upper_mark_eV": -4.2}, "Sn 5p": {"electrons_per_atom": 2.9, "centre_eV": -1.73, "lower_mark_eV": -3.9, "upper_mark_eV": -0.4}}, "states_at_the_fermi_level_per_eV_per_atom": 0.39, "mean_states_per_eV_per_atom_in_ranges_from_the_fermi_level": {"−1.5 to 0 eV": 0.81, "−0.3 to 0 eV": 0.5, "0 to 0.3 eV": 0.38, "0 to 1.5 eV": 0.87}, "shares_at_the_fermi_level_percent": {"La 5d": 41, "Sn 5p": 29, "La 4f": 7, "Pt 5d": 6, "Sn 5s": 1, "the rest": 16}, "states_at_the_fermi_level_per_eV_per_atom_of_its_element": {"La 5d": 0.33, "La 4f": 0.052, "Pt 5d": 0.1, "Sn 5s": 0.016, "Sn 5p": 0.46}}, "ground_state": {"method": "r²SCAN", "program": "our DFT code", "energy_above_hull_meV_per_atom": 67, "magnetic_order": "none"}, "notes_on_the_results": {"notes": ["Within 1.5 eV of the Fermi level the density of states, per eV and atom and averaged over about 0.1 eV, is highest (1.56) at +0.90 eV. Within 1.5 eV of the Fermi level it is lowest (0.35) at +0.10 eV."]}, "run_times": {"this_property": ["Our DFT code, r²SCAN single point with density of states (4 atoms, 648 k-points, 3,840-point k-mesh for the density of states): 25 s on 16 vCPUs (AMD EPYC)."]}}